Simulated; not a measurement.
{"formula": "CaB4O6F2", "space_group": "P-1", "property": "relaxed structure and formation energy", "method": {"name": "r²SCAN", "program": "dft", "known_error": "On oxides and halides in our tests, it missed measured formation enthalpies by 0.07 eV per atom and volumes by 1% on average. Its competing phases and elements may have used any of our builds. Put on one zero, their energies agreed within 0.13 meV per atom in nine of ten, but about one magnetic run in fifty ended in another state."}, "notes": ["A learned potential took the relaxation's first steps, and DFT finished it. No distortion of lower symmetry was looked for, except any that an order of spins or orbitals brings, so the crystal may be unstable against one.", "The hull is built from a list of measured and predicted phases of these elements, in the same method. Most of those were relaxed by a learned potential and then loosely by DFT, which in a few left the potential's cell as it was.", "A label such as B1 counts that element's sites, in the structure's order.", "The formation energy is relative to fcc Ca, α-rhombohedral B, O₂ molecules and F₂ molecules.", "Our list of phases has no other structure of this formula, so none was compared.", "The gap in r²SCAN is typically 20 to 30% too narrow, by our tests."], "structure": {"cell": {"a": 6.465, "b": 6.485, "c": 8.766, "alpha": 98.56, "beta": 98.55, "gamma": 119.53}, "sites": [["Ca", "2i", 0.1298, 0.3847, 0.2566], ["B", "2i", 0.0101, 0.2506, 0.8174], ["B", "2i", 0.2738, 0.1205, 0.7223], ["B", "2i", 0.3367, 0.5108, 0.693], ["B", "2i", 0.4488, 0.0407, 0.2638], ["O", "2i", 0.0532, 0.0578, 0.7538], ["O", "2i", 0.1633, 0.4803, 0.7841], ["O", "2i", 0.2439, 0.8158, 0.2371], ["O", "2i", 0.3231, 0.9363, 0.7118], ["O", "2i", 0.4278, 0.3442, 0.7022], ["O", "2i", 0.4425, 0.2471, 0.266], ["F", "2i", 0.0607, 0.2832, 0.9904], ["F", "2i", 0.2138, 0.4548, 0.5237]], "relaxed_in": "r²SCAN", "before_relaxation": {"source": "a calculated one from the Open Quantum Materials Database", "space_group": "P-1", "cell": {"a": 6.43, "b": 6.444, "c": 8.567, "alpha": 98.98, "beta": 98.82, "gamma": 119.51}, "sites": [["Ca", "2i", 0.1266, 0.3847, 0.258], ["B", "2i", 0.0081, 0.2485, 0.8162], ["B", "2i", 0.2701, 0.117, 0.7166], ["B", "2i", 0.3415, 0.5149, 0.6997], ["B", "2i", 0.4487, 0.0391, 0.2638], ["O", "2i", 0.0441, 0.0526, 0.7416], ["O", "2i", 0.1713, 0.4872, 0.7955], ["O", "2i", 0.2452, 0.8109, 0.2406], ["O", "2i", 0.3182, 0.9303, 0.7075], ["O", "2i", 0.4315, 0.3453, 0.7032], ["O", "2i", 0.4353, 0.242, 0.2585], ["F", "2i", 0.0532, 0.2638, 0.9919], ["F", "2i", 0.2097, 0.4577, 0.526]]}}, "values": {"formation_energy_eV_per_atom": -2.948, "energy_above_hull_meV_per_atom": 1, "cohesive_energy_eV_per_atom": 6.46, "band_gap_eV": 6.5, "gap_is_direct": false, "least_direct_gap_eV": 6.57, "density_g_per_cm3": 2.36, "volume_Å3_per_atom": 11.75, "magnetic_order": "none", "dimensions_of_bonding": 3, "is_polar": false, "nearest_neighbours_Å": {"B–O": 1.35, "B–F": 1.46, "Ca–F": 2.24}, "neighbours": {"Ca": "2 F at 2.24 and 2.25 Å and 6 O at 2.44 to 2.72 Å [distorted CaF₂O₆ hexagonal bipyramid]", "B1 and B3": "3 O at 1.42 to 1.47 Å and 1 F at 1.46 to 1.47 Å", "B2 and B4": "3 O at 1.35 to 1.39 Å", "O1, O2, O3, O4, O5 and O6": "2 B at 1.35 to 1.47 Å (118 to 128° apart) and 1 Ca at 2.44 to 2.72 Å", "F1 and F2": "1 B at 1.46 to 1.47 Å and 1 Ca at 2.24 to 2.25 Å"}, "shortest_distances_of_other_pairs_Å": {"Ca–B": 3.04}, "lowest_mixture_of_other_formulas": [{"formula": "CaB5O7F3", "space_group": "Cmc2_1", "share_of_atoms": 0.615, "formation_energy_eV_per_atom": -2.943, "structure_is_from": "OQMD"}, {"formula": "CaB6O10", "space_group": "P2_1/c", "share_of_atoms": 0.327, "formation_energy_eV_per_atom": -2.732, "structure_is_from": "the Materials Project"}, {"formula": "CaF2", "space_group": "Fm-3m", "share_of_atoms": 0.058, "formation_energy_eV_per_atom": -4.245, "structure_is_from": "the Materials Project"}], "energy_above_that_mixture_meV_per_atom": 1}, "notes_on_the_results": {"notes": ["Through its 6 O and 2 F, Ca shares edges with 3 B, and corners with 8 B. Through their 3 O and 1 F, B1 and B3 each share an edge with 1 Ca, and corners with 2 Ca and 3 B (B–O–B 118 to 127°). Through its 3 O, B2 shares an edge with 1 Ca, and corners with 1 Ca and 3 B (B–O–B 118 to 128°). Through its 3 O, B4 shares corners with 3 Ca and 3 B (B–O–B 123 to 128°).", "The relaxed crystal is itself among the listed phases, one from OQMD.", "No moments survive from a start with parallel spins.", "The band gap is indirect, from a point near k = (0.22, 0.23, −0.64) to Γ. The least direct gap lies at Γ. Here k is in the reciprocal axes of the conventional cell."]}, "run_times": {"relaxation_and_ground_state": ["The learned potential PET-MAD, first guess at the structure, which DFT may not use (26 atoms): 16 s on 4 vCPUs (AMD EPYC).", "r²SCAN single point, 2 runs (26 atoms): 11 s (48 k-points, spin-polarised) and 13 s (144 k-points) on 16 vCPUs (AMD EPYC).", "r²SCAN relaxation (26 atoms, 48 k-points, 5 steps): 14 s on 16 vCPUs (AMD EPYC).", "r²SCAN single point with band energies, 2 runs (26 atoms, 48 k-points): 8 s (bands at 22 k-points) and 17 s (bands at 145 k-points) on 16 vCPUs (AMD EPYC).", "Together these used 18 vCPU-minutes."]}}